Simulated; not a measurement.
{"material": "amorphous SiO₂/largely crystalline HfO₂ with an oxide layer of 75% Ta and 25% Lu", "family": "dipole layers between amorphous silica and largely crystalline hafnia", "design": {"dopant": "Lu", "codopant": "Ta", "share": 75}, "added_cations_1e14_per_cm2": {"Lu": 1.81, "Ta": 5.44}, "method": "Learned potentials made this structure. NEP89 quenched the two films, and PET-MAD relaxed them, and then, with every mass set to 25 u, melted the middle of the stack at 5000 K, held it at 3200 K for 4.5 ps, cooled it to 1400 K in 9 ps and then to 100 K, and relaxed it. r²SCAN at 500 eV (PAW, Γ point, dipole correction) then relaxed it for up to 12 steps, towards 0.12 eV/Å. Atoms tagged 0 stayed where the potentials put them, and those tagged 2 moved as one body. The undoped stacks' and crystalline oxides' values were calculated beforehand in the DFT code, with the same PAW files. A threshold shift is the vacuum step of a blank, which is the same stack with a layer of HfO₂, less this stack's.", "check_against_measurements": "This method missed its check: for six elements, differences between mean shifts were 0.32 V off, where 0.25 was allowed and predicting no change gives 0.44. That supports a large change's direction, and not its size. The other quantities are unchecked. No measured shift was compared for Lu.", "limits": "There is no silicon channel, gate metal or fixed charge, and the layer was put at the interface by hand. The potentials have no explicit long-range electrostatics. PET-MAD's energies favour large dipoles more than r²SCAN's do, so it probably exaggerates differences between layers. The slab's free faces can set its gap. The melt's height is fixed by an assumed volume for each oxide, which the added thickness mostly repeats.", "note": "This is one small glass. Its step scatters from glass to glass by 0.6 to 1.2 V, depending on the layer, so only the mean of many is a prediction. A state's shares are as the DFT code divides it among the atoms, and another division would give other shares.", "zero_of_the_shifts": "The blank only adds HfO₂ to HfO₂, which should shift nothing, yet its vacuum step lies 0.26 ± 0.05 V from that of the stack with no layer, for an unknown cause. So the zero of these shifts is unsure by about that much, and those from the blank were mostly more negative than the measured ones.", "threshold_shift_of_all_cells_V": {"mean": 0.035, "standard_error": 0.078, "cells": 127, "mean_from_the_stack_with_no_layer": 0.296}, "r2SCAN": {"vacuum_step_hafnia_less_silica_eV": -1.707, "slab_gap_eV": 3.947, "highest_filled_state_shares": {"O": 0.95, "Si": 0.0, "Hf": 0.05, "Lu": 0.0, "Ta": 0.0}, "lowest_empty_state_shares": {"O": 0.37, "Si": 0.0, "Hf": 0.3, "Lu": 0.01, "Ta": 0.32}, "threshold_shift_V": 0.756, "largest_force_left_eV_per_angstrom": 0.119, "dopants": {"Lu": {"effective_coordination_number": 4.8, "oxygen_bond_angstrom": 2.198, "share_of_its_oxygens_on_Si": 0.27, "share_of_its_oxygens_on_Hf": 0.64}, "Ta": {"effective_coordination_number": 5.04, "oxygen_bond_angstrom": 1.941, "share_of_its_oxygens_on_Si": 0.15, "share_of_its_oxygens_on_Hf": 0.74}}, "Si_O_Si_bridges": 43, "oxygens_on_one_Si": 10, "O_O_bonds": 0}, "structure_from_the_learned_potentials": {"cell_angstrom": [10.5, 10.5, 30.0], "elements": "O O O O Si O O Si O O O Si O O Si O O Si O O O O O O O O O O Si O Si O Si O O Si O Si O O O O Si O Si O O Si O O Si Si Si O O Si O O O O O Si Si O Si Si O Si Si Si O O O O O O O O O O Hf Hf Hf Hf Hf O Hf O O Hf Hf O O O O O O O O Hf O O O Hf Hf O Hf O O Hf Hf O Hf O O Hf O O O O O O Hf O O Hf Hf Hf O O Hf Hf Hf O Hf O O O O O O O O O Lu O O Ta O Ta O O O Lu O O O O O O Ta O O O O O Ta O Ta Ta", "tags": "01000010101100001000110010110110011101110110101010101000111111100011011021212121222121112212122222112212122111122221211112211211211122221111122111111111111111111111111111", "positions_angstrom": [[1.927, 1.31, 7.872], [7.477, 8.072, 10.207], [3.949, 4.829, 6.101], [0.362, 1.265, 5.751], [1.901, 1.433, 6.239], [4.692, 8.739, 5.617], [6.941, 5.248, 14.814], [2.369, 4.428, 6.231], [8.937, 2.802, 11.455], [0.579, 6.617, 7.675], [0.908, 7.524, 13.901], [6.275, 7.054, 10.577], [9.398, 4.539, 7.452], [5.057, 4.369, 8.302], [8.849, 8.543, 6.297], [2.846, 0.21, 5.725], [8.424, 1.464, 13.742], [0.757, 1.27, 8.988], [10.086, 7.746, 5.575], [2.122, 8.178, 6.096], [1.197, 6.887, 16.285], [0.038, 0.804, 12.007], [7.41, 8.107, 5.664], [7.438, 3.297, 8.677], [5.484, 3.357, 10.537], [5.612, 6.641, 6.91], [5.021, 7.865, 9.813], [0.866, 8.903, 11.833], [5.364, 5.053, 6.871], [8.211, 5.719, 18.291], [5.191, 3.124, 12.098], [6.166, 9.104, 7.735], [8.04, 3.655, 7.2], [9.293, 5.722, 11.985], [0.104, 4.926, 9.772], [8.881, 8.351, 9.497], [9.86, 1.13, 8.184], [7.847, 2.119, 12.429], [0.656, 3.302, 12.749], [0.691, 2.438, 10.116], [2.357, 2.89, 5.677], [9.303, 9.746, 10.229], [10.414, 6.064, 10.896], [6.804, 4.389, 6.39], [0.002, 2.383, 11.595], [1.598, 4.3, 7.686], [5.487, 9.611, 12.456], [5.981, 8.136, 6.427], [4.638, 1.57, 12.061], [1.528, 5.65, 5.476], [5.542, 0.372, 11.404], [9.491, 1.085, 6.597], [6.228, 4.161, 9.383], [8.904, 10.156, 6.145], [3.611, 9.394, 7.923], [0.962, 7.053, 6.158], [4.362, 4.237, 12.883], [1.364, 6.363, 11.571], [9.991, 7.34, 10.028], [1.198, 10.436, 9.787], [6.672, 5.646, 9.836], [0.207, 10.05, 10.991], [0.653, 6.264, 14.864], [8.875, 8.168, 7.871], [4.966, 9.235, 8.814], [0.256, 5.11, 8.19], [6.328, 6.697, 12.185], [1.398, 3.556, 14.178], [3.306, 9.262, 6.323], [1.637, 7.675, 12.478], [5.171, 10.47, 9.884], [8.444, 2.309, 6.377], [2.477, 6.516, 24.462], [0.377, 1.12, 18.544], [2.473, 1.266, 24.465], [4.074, 4.085, 19.314], [5.975, 8.956, 24.52], [6.512, 2.262, 16.413], [4.222, 1.306, 22.51], [2.42, 5.192, 20.971], [9.476, 5.144, 22.99], [4.225, 2.559, 24.094], [0.726, 7.808, 24.092], [4.745, 3.055, 17.465], [7.724, 7.808, 24.092], [0.609, 0.561, 15.912], [0.681, 5.39, 19.934], [9.451, 0.214, 20.844], [7.724, 1.308, 22.51], [0.726, 2.558, 24.093], [0.361, 1.686, 20.446], [2.476, 8.956, 24.524], [7.096, 8.414, 17.599], [0.727, 4.03, 22.704], [0.721, 1.307, 22.508], [2.476, 3.707, 24.522], [9.474, 6.512, 24.462], [7.722, 6.558, 22.508], [3.06, 9.883, 14.678], [9.592, 0.345, 17.085], [5.974, 6.515, 24.462], [9.476, 3.704, 24.516], [10.423, 7.243, 19.27], [2.478, 10.394, 22.995], [7.665, 1.062, 20.329], [5.975, 1.266, 24.465], [5.975, 5.145, 22.991], [6.161, 10.226, 20.79], [2.406, 6.728, 18.934], [7.577, 4.318, 20.016], [4.309, 2.55, 20.675], [7.725, 9.281, 22.704], [5.975, 10.395, 22.995], [9.476, 8.952, 24.516], [5.976, 3.706, 24.519], [8.121, 6.352, 13.425], [4.223, 6.556, 22.505], [9.606, 5.794, 14.91], [5.277, 7.123, 19.101], [2.479, 1.098, 20.502], [7.7, 8.158, 20.028], [4.225, 4.029, 22.705], [4.225, 7.807, 24.092], [0.612, 3.332, 15.587], [8.882, 2.681, 20.125], [7.726, 2.559, 24.093], [2.501, 1.101, 15.604], [4.992, 5.311, 14.453], [4.225, 9.279, 22.706], [8.033, 10.494, 15.855], [3.302, 0.026, 18.912], [4.15, 5.934, 20.18], [9.477, 10.394, 22.993], [0.729, 9.281, 22.706], [2.476, 5.144, 22.992], [7.725, 4.031, 22.703], [6.282, 2.638, 20.726], [0.394, 4.915, 17.898], [5.776, 9.866, 15.02], [9.394, 5.139, 20.792], [9.285, 2.559, 17.18], [9.476, 1.262, 24.465], [0.724, 6.555, 22.508], [2.463, 2.437, 17.315], [7.564, 10.041, 13.754], [4.627, 1.584, 19.017], [4.382, 1.183, 16.436], [1.229, 7.771, 17.899], [9.853, 8.817, 17.546], [5.906, 8.852, 19.326], [6.566, 3.853, 18.284], [7.514, 0.46, 18.365], [1.745, 5.15, 14.31], [7.864, 4.101, 16.59], [4.658, 7.246, 14.764], [6.669, 3.175, 12.796], [5.089, 9.857, 17.881], [2.109, 9.403, 17.744], [4.474, 4.428, 16.082], [3.203, 8.026, 12.624], [6.303, 0.375, 16.661], [5.952, 5.236, 20.883], [4.0, 9.128, 19.994], [2.609, 2.487, 14.245], [8.405, 8.197, 13.641], [1.004, 3.374, 19.616], [0.624, 3.1, 17.539], [7.107, 0.828, 11.637], [4.365, 8.868, 13.906], [8.511, 7.582, 18.489]]}, "structure_after_r2SCAN": {"cell_angstrom": [10.5, 10.5, 30.0], "elements": "O O O O Si O O Si O O O Si O O Si O O Si O O O O O O O O O O Si O Si O Si O O Si O Si O O O O Si O Si O O Si O O Si Si Si O O Si O O O O O Si Si O Si Si O Si Si Si O O O O O O O O O O Hf Hf Hf Hf Hf O Hf O O Hf Hf O O O O O O O O Hf O O O Hf Hf O Hf O O Hf Hf O Hf O O Hf O O O O O O Hf O O Hf Hf Hf O O Hf Hf Hf O Hf O O O O O O O O O Lu O O Ta O Ta O O O Lu O O O O O O Ta O O O O O Ta O Ta Ta", "tags": "01000010101100001000110010110110011101110110101010101000111111100011011021212121222121112212122222112212122111122221211112211211211122221111122111111111111111111111111111", "positions_angstrom": [[1.927, 1.31, 7.872], [7.395, 8.142, 10.194], [3.949, 4.829, 6.101], [0.362, 1.265, 5.751], [1.901, 1.433, 6.239], [4.692, 8.739, 5.617], [6.69, 5.053, 14.834], [2.369, 4.428, 6.231], [8.867, 2.582, 11.473], [0.579, 6.617, 7.675], [1.024, 7.354, 13.939], [6.226, 7.066, 10.533], [9.398, 4.539, 7.452], [5.057, 4.369, 8.302], [8.849, 8.543, 6.297], [2.846, 0.21, 5.725], [8.342, 1.156, 13.744], [0.757, 1.27, 8.988], [10.086, 7.746, 5.575], [2.122, 8.178, 6.096], [0.94, 6.504, 16.292], [0.094, 0.711, 12.024], [7.41, 8.107, 5.664], [7.438, 3.297, 8.677], [5.553, 3.437, 10.601], [5.612, 6.641, 6.91], [4.969, 7.862, 9.778], [0.768, 8.774, 11.831], [5.364, 5.053, 6.871], [7.801, 5.143, 18.182], [5.199, 3.055, 12.113], [6.166, 9.104, 7.735], [8.04, 3.655, 7.2], [8.983, 5.532, 11.855], [0.028, 4.849, 9.744], [8.822, 8.334, 9.493], [9.86, 1.13, 8.184], [7.797, 1.89, 12.458], [0.549, 3.227, 12.743], [0.665, 2.404, 10.139], [2.357, 2.89, 5.677], [9.312, 9.71, 10.212], [10.183, 5.926, 10.882], [6.804, 4.389, 6.39], [-0.046, 2.272, 11.594], [1.598, 4.3, 7.686], [5.289, 9.515, 12.386], [5.981, 8.136, 6.427], [4.575, 1.541, 11.988], [1.528, 5.65, 5.476], [5.433, 0.3, 11.383], [9.491, 1.085, 6.597], [6.243, 4.186, 9.379], [8.904, 10.156, 6.145], [3.611, 9.394, 7.923], [0.962, 7.053, 6.158], [4.33, 4.094, 12.955], [1.096, 6.17, 11.64], [9.841, 7.24, 10.04], [1.2, 10.416, 9.784], [6.686, 5.692, 9.765], [0.216, 9.978, 10.978], [0.589, 6.044, 14.766], [8.875, 8.168, 7.871], [4.966, 9.235, 8.814], [0.256, 5.11, 8.19], [6.218, 6.705, 12.13], [1.248, 3.326, 14.201], [3.306, 9.262, 6.323], [1.527, 7.507, 12.415], [5.119, 10.488, 9.841], [8.444, 2.309, 6.377], [2.06, 5.855, 24.39], [-0.02, 0.652, 18.453], [2.056, 0.606, 24.393], [3.663, 3.507, 19.266], [5.558, 8.295, 24.448], [6.045, 1.749, 16.345], [3.805, 0.645, 22.438], [2.028, 4.508, 20.918], [9.058, 4.484, 22.918], [3.808, 1.898, 24.022], [0.309, 7.147, 24.02], [4.296, 2.534, 17.463], [7.307, 7.148, 24.02], [0.298, 0.106, 15.825], [0.277, 4.87, 19.942], [9.049, -0.388, 20.76], [7.307, 0.648, 22.438], [0.308, 1.897, 24.021], [-0.068, 1.129, 20.364], [2.058, 8.296, 24.452], [6.722, 7.868, 17.532], [0.31, 3.369, 22.632], [0.304, 0.646, 22.436], [2.058, 3.047, 24.45], [9.057, 5.852, 24.39], [7.305, 5.897, 22.435], [2.82, 9.66, 14.384], [9.303, -0.187, 17.003], [5.556, 5.854, 24.39], [9.058, 3.043, 24.443], [9.966, 6.712, 19.283], [2.06, 9.734, 22.923], [7.249, 0.466, 20.269], [5.558, 0.605, 24.393], [5.558, 4.484, 22.919], [5.792, 9.574, 20.704], [1.967, 6.225, 19.045], [7.163, 3.702, 20.019], [3.893, 1.969, 20.637], [7.308, 8.621, 22.632], [5.558, 9.734, 22.922], [9.058, 8.292, 24.444], [5.558, 3.046, 24.447], [7.927, 6.122, 13.407], [3.806, 5.895, 22.433], [9.564, 5.593, 14.607], [4.814, 6.512, 18.987], [2.105, 0.602, 20.369], [7.233, 7.461, 19.959], [3.808, 3.368, 22.633], [3.808, 7.146, 24.02], [0.345, 2.99, 15.513], [8.48, 2.077, 20.109], [7.308, 1.898, 24.021], [2.154, 0.731, 15.475], [4.721, 5.097, 14.612], [3.808, 8.619, 22.634], [7.71, 10.098, 15.819], [2.97, -0.494, 18.8], [3.722, 5.355, 20.146], [9.06, 9.734, 22.92], [0.312, 8.62, 22.634], [2.058, 4.483, 22.92], [7.307, 3.37, 22.631], [5.874, 2.026, 20.745], [0.075, 4.508, 17.866], [5.52, 9.496, 14.934], [8.97, 4.547, 20.741], [8.932, 2.144, 17.071], [9.058, 0.602, 24.393], [0.307, 5.895, 22.436], [2.098, 2.048, 17.247], [7.365, 9.764, 13.692], [4.32, 1.036, 18.981], [3.916, 0.609, 16.488], [0.816, 7.265, 17.946], [9.471, 8.285, 17.513], [5.49, 8.218, 19.229], [6.184, 3.216, 18.322], [7.163, -0.045, 18.292], [1.717, 4.882, 14.403], [7.342, 3.556, 16.568], [4.3, 7.021, 14.735], [6.651, 2.972, 12.862], [4.734, 9.281, 17.797], [1.642, 8.907, 17.789], [4.343, 4.059, 16.198], [3.116, 7.766, 12.356], [5.95, -0.126, 16.634], [5.519, 4.626, 20.826], [3.606, 8.592, 19.896], [2.434, 2.225, 14.253], [8.274, 7.954, 13.679], [0.501, 2.866, 19.553], [0.242, 2.695, 17.471], [7.013, 0.657, 11.638], [4.146, 8.6, 13.735], [8.116, 6.99, 18.428]]}, "run_times": ["melt and quench of 2 cells with the learned potential PET-MAD, 64 runs (170 atoms): 3,289 to 6,056 s each on 4 vCPUs (AMD EPYC, Intel Xeon).", "r²SCAN relaxation, 127 runs (170 atoms): 133 to 1,243 s each on 16 vCPUs (AMD EPYC, Intel Xeon).", "HSE06 single point, 4 runs (170 atoms): 658 to 1,104 s each on 16 vCPUs (AMD EPYC, Intel Xeon)."]}